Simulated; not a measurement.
{"formula": "SrSbO3", "space_group": "P2_1/c", "property": "Mössbauer parameters", "of": {"nucleus": "121Sb"}, "method": {"name": "r²SCAN", "program": "dft", "known_error": "In our tests its isomer shifts missed 16 measured ones by 0.5 mm/s on average, and its quadrupole couplings missed 83 measured ones of various elements, three of them Sb's, by 10% in the median."}, "notes": ["The parameters are for atoms at rest. Velocities are for the γ ray of 37.13 keV. The coupling is eQVzz, for the ground level's tabulated quadrupole moment Q of −543 mb (Stone, IAEA, INDC(NDS)-0833, 2021). A site's number counts its element's sites in the structure's order.", "The isomer shift is against InSb, from the density at the nucleus by a straight line that is fitted to the measured shifts of 16 sites. In our tests that line put InSb itself at +0.47 mm/s, and not at zero. How well it ranks similar crystals hasn't been tested.", "Spin–orbit coupling is left out, which can move the gradients at and beside Sb. In our tests it moved some heavy elements' by next to nothing, and Bi's in Bi₂Se₃ by over half.", "Where the asymmetry is near 1, the signs and Vzz's axis say little.", "The remaining notes are on the crystal's structure and ground state.", "The gap in r²SCAN is typically 20 to 30% too narrow, by our tests."], "structure": {"cell": {"a": 5.834, "b": 5.922, "c": 10.116, "beta": 125.02}, "sites": [["Sr", "4e", 0.2402, 0.0406, 0.7499], ["Sb", "2a", 0, 0, 0], ["Sb", "2d", 0.5, 0, 0.5], ["O", "4e", 0.1436, 0.2249, 0.4526], ["O", "4e", 0.2321, 0.6957, 0.4571], ["O", "4e", 0.3188, 0.0269, 0.2338]], "relaxed_in": "r²SCAN", "starting_structure": "a guess, made by putting other elements into another crystal's structure, and relaxing or resizing it with learned potentials"}, "values": {"sites": {"Sb1": {"isomer_shift_mm_per_s": 6.83, "quadrupole_coupling_mm_per_s": -0.35, "Vzz_1e21_V_per_m2": 0.8, "asymmetry": 0.97, "Vzz_axis": "at 53° to its shortest bond (to O)"}, "Sb2": {"isomer_shift_mm_per_s": -10.94, "quadrupole_coupling_mm_per_s": 0.56, "Vzz_1e21_V_per_m2": -1.27, "asymmetry": 0.5, "Vzz_axis": "at 64° to its shortest bond (to O)"}}, "mean_isomer_shift_mm_per_s": -2.05}, "ground_state": {"method": "r²SCAN", "program": "dft", "energy_above_hull_meV_per_atom": 128, "magnetic_order": "none"}, "notes_on_the_results": {"notes": ["By Löwdin's projections, Sb1's valence shell holds 0.99 s and 1.79 p electrons, of which the p orbital along the axis of Vzz holds 0.59 electrons, and the two across it 0.60 each on average; Sb2's valence shell holds 1.74 s and 1.63 p electrons, of which the p orbital along the axis of Vzz holds 0.55 electrons, and the two across it 0.54 each on average. These counts move charge from anions to cations, so they compare only between sites with like neighbours, and to about 0.03 electron. In our tests an imbalance of under 0.2 electron followed the gradient poorly. In a few test crystals an s electron was worth about −19 mm/s of shift, and a p electron +1."]}, "run_times": {"this_property": ["r²SCAN single point with electric field gradients (20 atoms, 150 k-points): 9 s on 16 vCPUs (AMD EPYC).", "r²SCAN single point (20 atoms, 150 k-points): 12 s on 16 vCPUs (AMD EPYC).", "Together these used 5.6 vCPU-minutes."]}}